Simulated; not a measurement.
{"subject": "Diffusion of Al in place of Si, with one Si vacancy, along the (111) twin boundary of NiSi (MnP type)", "series": ["Vacancies, alone or with a guest, diffusing along the (111) twin boundary of NiSi (MnP type), in which the moving element changes", "Diffusion of Al in place of Si, with one Si vacancy, along grain boundaries of NiSi (MnP type), in which the boundary changes"], "method": "Plane-wave PAW r²SCAN, at a cutoff of 480 eV, with no spin–orbit coupling, zero-point energy, tunnelling or entropy. The periodic cell has 240 sites and one defect, 10.1 Å from its images. Its size is fixed, as are the atoms at its second boundary, 12.7 Å away. The perfect crystal's cell has 96 sites, and meshes that are about as dense. A learned potential proposed the defect's forms and the hops between them, some of several atoms at once, within about 4.5 Å of the boundary. An optimiser of ours then relaxed on r²SCAN's forces the forms that might be lowest, and the forms and saddles of the lowest routes, aiming at 0.03 eV/Å, on 4 k-points and with a Gaussian smearing of 0.25 eV. Those runs had no spin. It passed by those of the host's hops that the potential, corrected by the case's DFT results, put about 0.3 eV or more under their route's top. Hops in which atoms pass from site to site in a ring round the cell, or that take an antisite about half its width from the rest of the defect, were left out. Each relaxed hop was traced from end to end, in steps that move no atom by more than about 1 Å, so a short one may have no points but its ends and its top. No frequencies were calculated. Each energy is a single point on 21 k-points, with a search for lower electronic states, extrapolated from a smearing of 0.15 eV. There the program solves a few k-points and interpolates to the rest, and the search's trials take a coarser mesh. The other methods are such single points on r²SCAN's deciding structures, on 21 k-points, scaled to their own volume of NiSi: PBEsol (360 eV, lengths × 0.9978) and RPBE (360 eV, lengths × 1.0162). Lengths, charges and moments are r²SCAN's. A route is a chain of hops that carries Al on without end, at least partly along the named direction, and its migration barrier is its highest point over that defect's lowest form. A guest and its vacancy or extra atom travel together, within about half the cell's width, so routes on which they part are left out. Of the host's atoms only Si was sent from site to site, so forms and routes with antisites weren't sought, though any that turned up count. They could raise or lower the barrier. Each migration barrier counts from the lowest state in its own cell, so where the boundary binds the mover it can have a higher one than the crystal and still carry more.", "known_errors": "In random cases without a gap, a second search, twice as hard and on another potential, changed the easiest direction's value by 0.03 eV on average (2% of the mean value), and by over 0.1 eV in 4 of 32, and the other direction's by 0.02 eV on average (1% of the mean value), and by over 0.1 eV in 3 of 32. In tests, mostly of metals' grain boundaries, a new search in a cell of about twice the area changed the easiest direction's value by 0.15 eV on average (8% of the mean value), and by over 0.1 eV in 7 of 12, and the other direction's by 0.13 eV on average (6% of the mean value), and by over 0.1 eV in 3 of 11. One ordered boundary or interface at 0 K isn't a real one, which is more disordered and has many routes. ", "lab_check": "Too few measurements could be compared to pass or fail our migration barriers in conducting compounds. The mean error of r²SCAN was 1.56 eV for 3 loosely measured activation energies of guests in films of TiN (205% of their size, with all of ours too high). Such measurements disagree widely, and a film may have open gaps between its grains.", "clean_boundary": {"method": "r²SCAN", "crystal": "MnP type", "disorientation_deg": 83.43, "energy_J_m2": 0.748, "excess_volume_A": 0.21, "work_of_separation_J_m2": 3.09, "roomiest_hole_radius_A": 2.15, "roomiest_hole_radius_in_the_bulk_A": 1.93, "repeat_in_coincidence_cells": 1, "found_by": "A search of 1,863 trials on interatomic potentials, ranked by the learned PET-MAD, varied the grains' slide, the boundary's number of atoms and its repeat, at the crystal's composition. r²SCAN relaxed the lowest candidates, and this is the lowest of those that ended soundly, or the simplest that ties with it.", "parted_faces": "That work of separation is to the faces that its cut leaves. "}, "doubts": ["At the boundary a lone Si vacancy's lowest route passes through antisites in r²SCAN. Those weren't sought systematically beside the guest, so the guest's barrier may be too high, and its values don't compare with that vacancy's."], "in_the_perfect_crystal": [{"defect": "Al in place of Si, with one Si vacancy", "searched": {"PET-MAD": {"starts": 53, "forms": 34, "paths": 247}, "r²SCAN": {"forms": 21, "paths": 2, "further_tops_looked_at": 9}}, "forms": [{"form": "A", "Al": {"neighbours_A": {"Ni": [2.37, 2.37, 2.38, 2.43, 2.44, 2.47], "Si": [2.68, 2.68]}, "next_atom_beyond_those_A": 3.06, "Voronoi_volume_A3": 13.1, "from_the_nearest_Si_site_A": 0.11, "Bader_charge_e": 1.99}, "emptiest_Si_site_before_it_was_emptied": {"neighbours_A": {"Ni": [2.26, 2.31, 2.31, 2.36, 2.39, 2.39], "Si": [2.65, 2.65]}, "next_atom_beyond_those_A": 3.16, "Voronoi_volume_A3": 12.3}, "nearest_atom_to_that_site_now_A": 2.25, "Al_to_that_A": 5.16, "over_the_lowest_form_eV": {"r²SCAN": 0.0}}, {"form": "B", "Al": {"neighbours_A": {"Ni": [2.36, 2.38, 2.38, 2.43, 2.45, 2.48], "Si": [2.68, 2.69]}, "next_atom_beyond_those_A": 3.04, "Voronoi_volume_A3": 13.1, "from_the_nearest_Si_site_A": 0.13, "Bader_charge_e": 1.99}, "emptiest_Si_site_before_it_was_emptied": {"neighbours_A": {"Ni": [2.26, 2.31, 2.31, 2.36, 2.39, 2.39], "Si": [2.65, 2.65]}, "next_atom_beyond_those_A": 3.16, "Voronoi_volume_A3": 12.3}, "nearest_atom_to_that_site_now_A": 2.24, "Al_to_that_A": 4.53, "over_the_lowest_form_eV": {"r²SCAN": 0.02}}, {"form": "C", "Al": {"neighbours_A": {"Ni": [2.37, 2.37, 2.37, 2.43, 2.43, 2.46], "Si": [2.67, 2.68]}, "next_atom_beyond_those_A": 3.05, "Voronoi_volume_A3": 13.1, "from_the_nearest_Si_site_A": 0.09, "Bader_charge_e": 1.99}, "emptiest_Si_site_before_it_was_emptied": {"neighbours_A": {"Ni": [2.26, 2.31, 2.31, 2.36, 2.39, 2.39], "Si": [2.65, 2.65]}, "next_atom_beyond_those_A": 3.16, "Voronoi_volume_A3": 12.3}, "nearest_atom_to_that_site_now_A": 2.24, "Al_to_that_A": 5.83, "over_the_lowest_form_eV": {"r²SCAN": 0.05}}, {"form": "D", "Al": {"neighbours_A": {"Ni": [2.33, 2.4, 2.4, 2.42, 2.45, 2.58], "Si": [2.6]}, "next_atom_beyond_those_A": 2.93, "Voronoi_volume_A3": 14.2, "from_the_nearest_Si_site_A": 0.19, "Bader_charge_e": 1.94}, "emptiest_Si_site_before_it_was_emptied": {"neighbours_A": {"Ni": [2.26, 2.31, 2.31, 2.36, 2.39, 2.39], "Si": [2.65, 2.65]}, "next_atom_beyond_those_A": 3.16, "Voronoi_volume_A3": 12.3}, "nearest_atom_to_that_site_now_A": 2.25, "Al_to_that_A": 2.47, "over_the_lowest_form_eV": {"r²SCAN": 0.09}}, {"form": "E", "Al": {"neighbours_A": {"Ni": [2.35, 2.38, 2.39, 2.43, 2.43, 2.46], "Si": [2.66, 2.67]}, "next_atom_beyond_those_A": 3.07, "Voronoi_volume_A3": 13.1, "from_the_nearest_Si_site_A": 0.06, "Bader_charge_e": 1.99}, "emptiest_Si_site_before_it_was_emptied": {"neighbours_A": {"Ni": [2.26, 2.31, 2.31, 2.36, 2.39, 2.39], "Si": [2.65, 2.65]}, "next_atom_beyond_those_A": 3.16, "Voronoi_volume_A3": 12.3}, "nearest_atom_to_that_site_now_A": 2.26, "Al_to_that_A": 3.38, "over_the_lowest_form_eV": {"r²SCAN": 0.13}}, {"form": "F", "Al": {"neighbours_A": {"Ni": [2.36, 2.37, 2.37, 2.39, 2.46, 2.48], "Si": [2.62, 2.68]}, "next_atom_beyond_those_A": 3.03, "Voronoi_volume_A3": 12.9, "from_the_nearest_Si_site_A": 0.11, "Bader_charge_e": 2.0}, "emptiest_Si_site_before_it_was_emptied": {"neighbours_A": {"Ni": [2.26, 2.31, 2.31, 2.36, 2.39, 2.39], "Si": [2.65, 2.65]}, "next_atom_beyond_those_A": 3.16, "Voronoi_volume_A3": 12.3}, "nearest_atom_to_that_site_now_A": 2.26, "Al_to_that_A": 3.32, "over_the_lowest_form_eV": {"r²SCAN": 0.14}}], "main_hops": [{"hop": 1, "between_forms": ["D", "D"], "atoms_that_move_A": [["Al", 2.3]], "Al_at_the_top": {"neighbours_A": {"Ni": [2.21, 2.21]}, "next_atom_beyond_those_A": 2.67, "Voronoi_volume_A3": 15.1, "Bader_charge_e": 1.87}, "top_over_its_two_ends_eV": {"r²SCAN": [0.54, 0.54]}, "top_over_the_lowest_form_eV": {"r²SCAN": 0.63}}, {"hop": 2, "between_forms": ["E", "F"], "atoms_that_move_A": [["Si", 3.2]], "Si_at_the_top": {"neighbours_A": {"Ni": [2.16, 2.17, 2.19, 2.32], "Si": [2.29], "Al": [2.55]}, "next_atom_beyond_those_A": 2.88, "Voronoi_volume_A3": 12.9, "Bader_charge_e": 0.3}, "top_over_its_two_ends_eV": {"r²SCAN": [1.31, 1.3]}, "top_over_the_lowest_form_eV": {"r²SCAN": 1.44}}], "lowest_route_in_any_direction": {"hops_in_a_repeat": 14, "repeat_A": 3.35, "highest_hop": 2, "migration_barrier_eV": {"r²SCAN": 1.44, "PBEsol": 1.53, "RPBE": 1.34}}}], "at_the_boundary": [{"defect": "Al in place of Si, with one Si vacancy", "searched": {"PET-MAD": {"starts": 242, "forms": 255, "paths": 888}, "r²SCAN": {"forms": 21, "paths": 15, "further_tops_looked_at": 11}}, "forms": [{"form": "A", "Al": {"height_A": 0.0, "neighbours_A": {"Ni": [2.5, 2.6, 2.6, 2.66, 2.66, 2.87, 2.88], "Si": [2.83, 2.83]}, "next_atom_beyond_those_A": 3.17, "Voronoi_volume_A3": 16.2, "from_the_nearest_Si_site_A": 1.14}, "emptiest_Si_site_before_it_was_emptied": {"height_A": 1.13, "neighbours_A": {"Ni": [2.24, 2.28, 2.33, 2.34, 2.58], "Si": [2.27, 2.55]}, "next_atom_beyond_those_A": 3.12, "Voronoi_volume_A3": 12.8}, "nearest_atom_to_that_site_now_A": 1.14, "Al_to_that_A": 1.14, "over_the_lowest_form_eV": {"r²SCAN": 0.0}}, {"form": "B", "Al": {"height_A": 3.87, "neighbours_A": {"Ni": [2.38, 2.38, 2.39, 2.43, 2.46, 2.49], "Si": [2.68, 2.72]}, "next_atom_beyond_those_A": 3.01, "Voronoi_volume_A3": 13.2, "from_the_nearest_Si_site_A": 0.2}, "emptiest_Si_site_before_it_was_emptied": {"height_A": 1.13, "neighbours_A": {"Ni": [2.24, 2.28, 2.33, 2.34, 2.58], "Si": [2.27, 2.55]}, "next_atom_beyond_those_A": 3.12, "Voronoi_volume_A3": 12.8}, "nearest_atom_to_that_site_now_A": 1.34, "Al_to_that_A": 6.0, "host_atoms_well_off_their_sites": 1, "over_the_lowest_form_eV": {"r²SCAN": 0.59}}, {"form": "C", "Al": {"height_A": 3.97, "neighbours_A": {"Ni": [2.32, 2.35, 2.41, 2.43, 2.47, 2.51], "Si": [2.67, 2.67]}, "next_atom_beyond_those_A": 3.05, "Voronoi_volume_A3": 13.4, "from_the_nearest_Si_site_A": 0.2}, "emptiest_Si_site_before_it_was_emptied": {"height_A": 3.5, "neighbours_A": {"Ni": [2.23, 2.25, 2.3, 2.34, 2.38, 2.42], "Si": [2.63, 2.68]}, "next_atom_beyond_those_A": 3.18, "Voronoi_volume_A3": 12.1}, "nearest_atom_to_that_site_now_A": 2.19, "Al_to_that_A": 3.03, "over_the_lowest_form_eV": {"r²SCAN": 1.15}}, {"form": "D", "Al": {"height_A": 3.88, "neighbours_A": {"Ni": [2.33, 2.35, 2.38, 2.44, 2.45, 2.45], "Si": [2.67, 2.8]}, "next_atom_beyond_those_A": 3.06, "Voronoi_volume_A3": 13.2, "from_the_nearest_Si_site_A": 0.08}, "emptiest_Si_site_before_it_was_emptied": {"height_A": 1.33, "neighbours_A": {"Ni": [2.24, 2.28, 2.3, 2.36, 2.38], "Si": [2.65, 2.65, 2.67]}, "next_atom_beyond_those_A": 3.18, "Voronoi_volume_A3": 13.1}, "nearest_atom_to_that_site_now_A": 2.17, "Al_to_that_A": 5.25, "over_the_lowest_form_eV": {"r²SCAN": 1.18}}, {"form": "E", "Al": {"height_A": 3.43, "neighbours_A": {"Ni": [2.32, 2.36, 2.37, 2.4, 2.41, 2.45], "Si": [2.67, 2.69]}, "next_atom_beyond_those_A": 3.13, "Voronoi_volume_A3": 12.9, "from_the_nearest_Si_site_A": 0.13}, "emptiest_Si_site_before_it_was_emptied": {"height_A": 3.89, "neighbours_A": {"Ni": [2.25, 2.28, 2.32, 2.36, 2.37, 2.4], "Si": [2.65, 2.66]}, "next_atom_beyond_those_A": 3.16, "Voronoi_volume_A3": 12.3}, "nearest_atom_to_that_site_now_A": 2.22, "Al_to_that_A": 3.12, "over_the_lowest_form_eV": {"r²SCAN": 1.28}}], "main_hops": [{"hop": 1, "between_forms": ["one that isn't listed", "one that isn't listed"], "atoms_that_move_A": [["Si", 1.73]], "Si_at_the_top": {"height_A": 2.89, "neighbours_A": {"Ni": [2.15, 2.2, 2.25, 2.26], "Al": [2.37], "Si": [2.53]}, "next_atom_beyond_those_A": 2.87, "Voronoi_volume_A3": 12.8}, "top_over_the_lowest_form_eV": {"r²SCAN": 2.25}}, {"hop": 2, "between_forms": ["C", "E"], "atoms_that_move_A": [["Al", 2.97]], "Al_at_the_top": {"height_A": 3.57, "neighbours_A": {"Ni": [2.22, 2.22]}, "next_atom_beyond_those_A": 2.49, "Voronoi_volume_A3": 14.5}, "top_over_its_two_ends_eV": {"r²SCAN": [1.13, 1.01]}, "top_over_the_lowest_form_eV": {"r²SCAN": 2.29}}, {"hop": 3, "between_forms": ["one that isn't listed", "one that isn't listed"], "atoms_that_move_A": [["Si", 2.06]], "Si_at_the_top": {"height_A": 0.7, "neighbours_A": {"Ni": [2.13, 2.14, 2.34, 2.61], "Si": [2.23]}, "next_atom_beyond_those_A": 2.98, "Voronoi_volume_A3": 13.6}, "top_over_the_lowest_form_eV": {"r²SCAN": 2.3}}, {"hop": 4, "between_forms": ["D", "B"], "atoms_that_move_A": [["Si", 3.15], ["Si", 0.89]], "Si_at_the_top": {"height_A": 0.75, "neighbours_A": {"Ni": [2.19, 2.21, 2.44, 2.54], "Si": [2.3, 2.39]}, "next_atom_beyond_those_A": 2.84, "Voronoi_volume_A3": 13.4}, "top_over_its_two_ends_eV": {"r²SCAN": [1.15, 1.74]}, "top_over_the_lowest_form_eV": {"r²SCAN": 2.33}}], "lowest_route_along_[1-10]": {"hops_in_a_repeat": 22, "repeat_A": {"[1-10]": 1.83, "normal to [1-10]": 6.23}, "highest_hop": 4, "migration_barrier_eV": {"r²SCAN": 2.33, "PBEsol": 2.46, "RPBE": 2.08}}, "lowest_route_along_the_normal_to_[1-10]": {"hops_in_a_repeat": 22, "repeat_A": {"[1-10]": 1.83, "normal to [1-10]": 6.23}, "highest_hop": 4, "migration_barrier_eV": {"r²SCAN": 2.33, "PBEsol": 2.46, "RPBE": 2.08}}}], "result": {"in the perfect crystal": {"migration_barrier_eV": {"r²SCAN": 1.44, "PBEsol": 1.53, "RPBE": 1.34}}, "along [1-10]": {"migration_barrier_eV": {"r²SCAN": 2.33, "PBEsol": 2.46, "RPBE": 2.08}}, "along the normal to [1-10]": {"migration_barrier_eV": {"r²SCAN": 2.33, "PBEsol": 2.46, "RPBE": 2.08}}, "segregation_energy_eV_negative_if_bound": {"r²SCAN": -0.73, "PBEsol": -1.07, "RPBE": -0.74}, "easiest_top_over_the_lowest_state_in_the_perfect_crystal_eV": {"r²SCAN": 1.59, "PBEsol": 1.39, "RPBE": 1.34}, "easiest_direction_less_the_perfect_crystal_eV": {"r²SCAN": 0.89, "PBEsol": 0.93, "RPBE": 0.74}, "agreement": "The methods agree on the sign. In r²SCAN, PBEsol and RPBE the migration barrier is higher along the boundary. They span 0.19 eV, or 20% of the largest.", "with_the_segregation_energy_counted": {"about": "That difference plus the segregation energy is the change in the activation energy of the flux that this defect carries, while it's dilute and in equilibrium with the perfect crystal. A strongly bound one soon fills its sites, and then gains less. Another defect may carry more.", "easiest_direction_less_the_perfect_crystal_eV": {"r²SCAN": 0.15, "PBEsol": -0.14, "RPBE": 0.0}, "agreement": "The methods disagree on the sign. In PBEsol that flux has a lower activation energy along the boundary. In r²SCAN that flux has a higher activation energy along the boundary. In RPBE the difference is within 0.05 eV of zero. They span 0.29 eV, or 193% of the largest."}, "log10_rates": {"about": "The common logarithm of (kT/h) exp(−E/kT), per second, with that migration barrier as E. The prefactor is assumed, and entropies and correlation are left out, so it may be off by a few powers of ten. It's for a defect that is already there.", "at_100_C": {"easiest direction": {"r²SCAN": -18.6, "PBEsol": -20.3, "RPBE": -15.2, "spread": 5.1}, "perfect crystal": {"r²SCAN": -6.6, "PBEsol": -7.8, "RPBE": -5.2, "spread": 2.6}}, "at_400_C": {"easiest direction": {"r²SCAN": -4.3, "PBEsol": -5.3, "RPBE": -2.4, "spread": 2.9}, "perfect crystal": {"r²SCAN": 2.4, "PBEsol": 1.7, "RPBE": 3.1, "spread": 1.4}}}}, "structures": {"of": "Al in place of Si, with one Si vacancy, at the boundary, relaxed in r²SCAN", "cell_A": [[10.3848, 6.2326, 0.0], [-7.9396, 6.2326, 0.0], [0.0, 0.0, 25.4229]], "boundary_at_z_A": 12.71, "symbols": "Ni Ni Ni Ni Ni Ni Ni Ni Ni Ni Ni Ni Ni Ni Ni Ni Ni Ni Si Si Si Si Si Si Si Si Si Si Si Si Si Si Si Si Si Si Si Si Si Si Si Si Ni Ni Ni Ni Ni Ni Ni Ni Ni Ni Ni Ni Ni Ni Ni Ni Ni Ni Ni Ni Ni Ni Ni Ni Ni Ni Ni Ni Ni Ni Ni Ni Ni Ni Ni Ni Ni Ni Ni Ni Ni Ni Ni Ni Ni Ni Ni Ni Ni Ni Ni Ni Ni Ni Ni Ni Ni Ni Ni Ni Ni Ni Ni Ni Ni Ni Ni Ni Ni Ni Ni Ni Ni Ni Ni Ni Ni Ni Ni Ni Ni Ni Ni Ni Ni Ni Ni Ni Ni Ni Ni Ni Ni Ni Ni Ni Ni Ni Ni Ni Ni Ni Si Si Si Si Si Si Si Si Si Si Si Si Si Si Si Si Si Si Si Si Si Si Si Si Si Si Si Si Si Si Si Si Si Si Si Si Si Si Si Si Si Si Si Si Si Si Si Si Si Si Si Si Si Si Si Si Si Si Si Si Si Si Si Si Si Si Si Si Si Si Si Si Si Si Si Si Si Si Si Si Si Si Si Si Si Si Si Si Si Si Si Si Si Si Al", "lowest_form_A": [[-0.79, 5.01, 0.0], [0.1, 1.31, 0.0], [2.18, 2.55, 1.3], [1.4, 5.04, 1.55], [1.4, 5.04, 23.87], [2.18, 2.55, 24.12], [-2.62, 11.25, 0.0], [-1.73, 7.55, 0.0], [0.35, 8.78, 1.3], [-0.43, 11.27, 1.55], [-0.43, 11.27, 23.87], [0.35, 8.78, 24.12], [3.48, 11.25, 0.0], [4.38, 7.55, 0.0], [6.46, 8.78, 1.3], [5.68, 11.27, 1.55], [5.68, 11.27, 23.87], [6.46, 8.78, 24.12], [3.91, 1.01, 1.13], [-0.04, 3.24, 1.3], [3.63, 4.26, 1.33], [1.5, 0.35, 1.65], [1.5, 0.35, 23.77], [3.63, 4.26, 24.09], [-0.04, 3.24, 24.12], [3.91, 1.01, 24.29], [2.08, 7.24, 1.13], [-1.87, 9.48, 1.3], [1.79, 10.5, 1.33], [-0.33, 6.58, 1.65], [-0.33, 6.58, 23.77], [1.79, 10.5, 24.09], [-1.87, 9.48, 24.12], [2.08, 7.24, 24.29], [8.19, 7.24, 1.13], [4.24, 9.48, 1.3], [7.9, 10.5, 1.33], [5.78, 6.58, 1.65], [5.78, 6.58, 23.77], [7.9, 10.5, 24.09], [4.24, 9.48, 24.12], [8.19, 7.24, 24.29], [5.38, 0.01, 2.5], [4.41, 2.53, 2.76], [0.42, 3.7, 3.69], [1.41, 0.02, 4.01], [3.54, 1.25, 5.0], [2.56, 3.74, 5.26], [-1.41, 4.97, 6.22], [5.67, 1.26, 6.58], [1.7, 2.5, 7.5], [0.72, 5.0, 7.79], [2.85, 6.21, 8.72], [3.84, 2.53, 9.06], [-0.11, 3.73, 10.04], [-1.08, 6.18, 10.42], [2.86, 1.18, 11.18], [2.12, 3.7, 11.48], [5.06, 1.21, 12.71], [4.16, 4.91, 12.71], [2.12, 3.7, 13.95], [2.86, 1.18, 14.25], [-1.09, 6.18, 15.0], [-0.11, 3.73, 15.38], [3.84, 2.53, 16.36], [2.85, 6.21, 16.7], [0.72, 5.0, 17.64], [1.7, 2.5, 17.93], [5.67, 1.26, 18.85], [-1.41, 4.97, 19.2], [2.56, 3.74, 20.17], [3.54, 1.25, 20.42], [1.41, 0.02, 21.41], [0.42, 3.7, 21.74], [4.41, 2.53, 22.66], [5.38, 0.01, 22.92], [3.55, 6.25, 2.49], [2.57, 8.76, 2.76], [-1.41, 9.93, 3.7], [-0.42, 6.25, 4.02], [1.7, 7.48, 5.02], [0.72, 9.98, 5.27], [-3.24, 11.2, 6.19], [3.84, 7.5, 6.54], [-0.14, 8.7, 7.54], [-1.11, 11.22, 7.74], [1.02, 12.47, 8.72], [2.0, 8.76, 9.08], [-1.96, 9.92, 9.96], [-2.98, 12.44, 10.25], [1.04, 7.44, 11.32], [0.26, 9.94, 11.43], [3.23, 7.45, 12.71], [2.34, 11.17, 12.71], [0.26, 9.94, 13.99], [1.04, 7.44, 14.11], [-2.98, 12.44, 15.17], [-1.96, 9.92, 15.46], [2.0, 8.76, 16.34], [1.02, 12.47, 16.7], [-1.11, 11.22, 17.68], [-0.14, 8.7, 17.89], [3.84, 7.5, 18.88], [-3.24, 11.19, 19.23], [0.72, 9.98, 20.15], [1.7, 7.48, 20.41], [-0.42, 6.25, 21.4], [-1.41, 9.93, 21.73], [2.57, 8.76, 22.66], [3.55, 6.24, 22.93], [9.66, 6.25, 2.5], [8.69, 8.76, 2.76], [4.69, 9.93, 3.68], [5.68, 6.25, 4.01], [7.82, 7.49, 5.01], [6.83, 9.98, 5.26], [2.86, 11.2, 6.19], [9.94, 7.51, 6.56], [5.97, 8.72, 7.48], [4.98, 11.22, 7.73], [7.11, 12.45, 8.72], [8.11, 8.77, 9.07], [4.13, 9.94, 9.95], [3.15, 12.48, 10.25], [7.13, 7.44, 11.18], [6.35, 9.9, 11.42], [9.34, 7.46, 12.71], [8.36, 11.14, 12.71], [6.34, 9.9, 14.0], [7.13, 7.44, 14.24], [3.15, 12.48, 15.17], [4.13, 9.94, 15.47], [8.11, 8.77, 16.35], [7.11, 12.45, 16.7], [4.98, 11.22, 17.7], [5.97, 8.72, 17.94], [9.94, 7.51, 18.86], [2.86, 11.2, 19.23], [6.83, 9.98, 20.16], [7.82, 7.49, 20.41], [5.69, 6.25, 21.41], [4.69, 9.93, 21.74], [8.68, 8.76, 22.66], [9.66, 6.25, 22.92], [2.13, 2.18, 3.51], [1.81, 5.49, 3.82], [4.28, 4.5, 3.9], [-0.31, 1.54, 4.27], [0.3, 3.45, 5.99], [1.81, 0.51, 6.33], [2.43, 5.72, 6.42], [3.96, 2.79, 6.77], [4.57, 4.68, 8.48], [-0.03, 1.78, 8.86], [2.44, 0.75, 8.92], [2.12, 4.05, 9.28], [2.68, 5.86, 11.07], [0.66, 2.02, 11.41], [4.31, 2.98, 11.41], [4.31, 2.98, 14.01], [0.66, 2.02, 14.01], [2.68, 5.86, 14.35], [2.12, 4.05, 16.15], [2.44, 0.75, 16.5], [-0.03, 1.78, 16.56], [4.57, 4.68, 16.94], [3.96, 2.79, 18.65], [2.43, 5.72, 19.0], [1.81, 0.51, 19.09], [0.3, 3.45, 19.43], [-0.31, 1.54, 21.16], [4.28, 4.5, 21.52], [1.81, 5.48, 21.6], [2.13, 2.18, 21.91], [0.3, 8.41, 3.52], [-0.02, 11.72, 3.82], [2.44, 10.73, 3.9], [-2.14, 7.77, 4.27], [-1.53, 9.66, 6.0], [-0.01, 6.73, 6.37], [0.61, 11.98, 6.41], [2.12, 9.02, 6.79], [2.73, 10.94, 8.48], [-1.83, 7.9, 8.9], [0.62, 6.94, 9.06], [0.3, 10.3, 9.23], [0.93, 12.14, 11.06], [-1.17, 8.21, 11.41], [2.47, 9.24, 11.42], [-1.48, 11.46, 11.58], [-1.48, 11.46, 13.84], [2.47, 9.24, 14.0], [-1.17, 8.21, 14.01], [0.93, 12.13, 14.36], [0.3, 10.3, 16.2], [0.62, 6.94, 16.36], [-1.83, 7.9, 16.52], [2.73, 10.94, 16.94], [2.12, 9.02, 18.64], [0.61, 11.98, 19.01], [-0.01, 6.73, 19.06], [-1.53, 9.66, 19.43], [-2.14, 7.77, 21.15], [2.44, 10.73, 21.52], [-0.02, 11.72, 21.6], [0.3, 8.41, 21.91], [6.41, 8.41, 3.51], [6.09, 11.71, 3.82], [8.56, 10.73, 3.92], [3.96, 7.77, 4.26], [4.57, 9.66, 5.97], [6.09, 6.73, 6.33], [6.71, 11.97, 6.41], [8.24, 9.04, 6.79], [8.87, 10.95, 8.56], [4.25, 7.96, 8.83], [6.72, 6.98, 8.93], [6.4, 10.29, 9.21], [7.04, 12.1, 11.06], [4.91, 8.2, 11.38], [8.59, 9.25, 11.42], [4.62, 11.45, 11.58], [4.62, 11.45, 13.84], [8.59, 9.25, 14.0], [4.91, 8.2, 14.04], [7.04, 12.1, 14.36], [6.4, 10.29, 16.21], [6.72, 6.98, 16.49], [4.25, 7.96, 16.59], [8.87, 10.95, 16.87], [8.24, 9.04, 18.63], [6.71, 11.97, 19.01], [6.09, 6.73, 19.09], [4.57, 9.66, 19.45], [3.96, 7.77, 21.17], [8.56, 10.73, 21.51], [6.09, 11.71, 21.6], [6.41, 8.41, 21.91], [0.43, 5.34, 12.71]], "top_of_the_easiest_route_A": [[-0.79, 5.01, 0.0], [0.1, 1.31, 0.0], [2.18, 2.55, 1.3], [1.4, 5.04, 1.55], [1.4, 5.04, 23.87], [2.18, 2.55, 24.12], [-2.62, 11.25, 0.0], [-1.73, 7.55, 0.0], [0.35, 8.78, 1.3], [-0.43, 11.27, 1.55], [-0.43, 11.27, 23.87], [0.35, 8.78, 24.12], [3.48, 11.25, 0.0], [4.38, 7.55, 0.0], [6.46, 8.78, 1.3], [5.68, 11.27, 1.55], [5.68, 11.27, 23.87], [6.46, 8.78, 24.12], [3.91, 1.01, 1.13], [-0.04, 3.24, 1.3], [3.63, 4.26, 1.33], [1.5, 0.35, 1.65], [1.5, 0.35, 23.77], [3.63, 4.26, 24.09], [-0.04, 3.24, 24.12], [3.91, 1.01, 24.29], [2.08, 7.24, 1.13], [-1.87, 9.48, 1.3], [1.79, 10.5, 1.33], [-0.33, 6.58, 1.65], [-0.33, 6.58, 23.77], [1.79, 10.5, 24.09], [-1.87, 9.48, 24.12], [2.08, 7.24, 24.29], [8.19, 7.24, 1.13], [4.24, 9.48, 1.3], [7.9, 10.5, 1.33], [5.78, 6.58, 1.65], [5.78, 6.58, 23.77], [7.9, 10.5, 24.09], [4.24, 9.48, 24.12], [8.19, 7.24, 24.29], [5.38, 0.01, 2.49], [4.41, 2.53, 2.76], [0.42, 3.71, 3.69], [1.41, 0.02, 4.01], [3.54, 1.25, 5.0], [2.58, 3.75, 5.24], [-1.4, 4.96, 6.2], [5.68, 1.27, 6.54], [1.8, 2.52, 7.44], [0.73, 4.98, 7.76], [2.83, 6.21, 8.76], [3.85, 2.55, 9.05], [-0.17, 3.84, 10.07], [-1.14, 6.28, 10.26], [2.84, 1.21, 11.22], [1.96, 3.74, 11.61], [5.12, 1.2, 12.67], [4.19, 4.91, 12.74], [2.29, 3.59, 14.14], [3.02, 1.11, 14.28], [-1.05, 6.15, 15.09], [-0.09, 3.68, 15.63], [3.85, 2.52, 16.34], [2.89, 6.19, 16.75], [0.74, 4.99, 17.73], [1.69, 2.48, 17.95], [5.68, 1.24, 18.86], [-1.4, 4.96, 19.25], [2.57, 3.73, 20.18], [3.54, 1.24, 20.41], [1.42, 0.01, 21.41], [0.43, 3.69, 21.76], [4.41, 2.52, 22.66], [5.38, 0.01, 22.93], [3.55, 6.25, 2.49], [2.58, 8.76, 2.76], [-1.4, 9.93, 3.67], [-0.42, 6.25, 4.01], [1.71, 7.48, 5.01], [0.73, 9.98, 5.25], [-3.24, 11.21, 6.18], [3.83, 7.5, 6.55], [-0.12, 8.73, 7.47], [-1.13, 11.22, 7.72], [1.0, 12.46, 8.72], [2.0, 8.79, 9.07], [-2.0, 9.97, 9.97], [-2.97, 12.45, 10.25], [1.06, 7.49, 11.2], [0.29, 9.95, 11.41], [3.24, 7.45, 12.72], [2.37, 11.19, 12.74], [0.28, 9.91, 13.99], [1.08, 7.42, 14.11], [-2.95, 12.41, 15.19], [-1.9, 9.88, 15.49], [2.04, 8.72, 16.37], [1.03, 12.41, 16.73], [-1.08, 11.18, 17.7], [-0.12, 8.67, 17.89], [3.86, 7.48, 18.9], [-3.22, 11.17, 19.24], [0.73, 9.96, 20.16], [1.72, 7.48, 20.43], [-0.41, 6.24, 21.42], [-1.41, 9.92, 21.73], [2.58, 8.76, 22.66], [3.55, 6.24, 22.94], [9.66, 6.25, 2.48], [8.68, 8.77, 2.76], [4.7, 9.93, 3.68], [5.69, 6.25, 4.0], [7.82, 7.48, 4.99], [6.85, 9.97, 5.27], [2.87, 11.2, 6.18], [9.96, 7.49, 6.49], [5.96, 8.73, 7.48], [4.99, 11.23, 7.72], [7.13, 12.48, 8.7], [8.05, 8.8, 9.08], [4.14, 9.95, 9.95], [3.18, 12.46, 10.26], [7.11, 7.42, 11.14], [6.38, 9.91, 11.4], [9.3, 7.46, 12.74], [8.51, 11.11, 12.66], [6.37, 9.88, 13.99], [7.14, 7.39, 14.28], [3.12, 12.4, 15.19], [4.18, 9.89, 15.47], [8.15, 8.72, 16.43], [7.11, 12.42, 16.68], [5.01, 11.2, 17.68], [6.0, 8.7, 17.95], [9.95, 7.49, 18.88], [2.88, 11.18, 19.23], [6.84, 9.97, 20.18], [7.82, 7.47, 20.43], [5.69, 6.24, 21.42], [4.7, 9.93, 21.75], [8.69, 8.76, 22.66], [9.66, 6.24, 22.93], [2.13, 2.19, 3.51], [1.82, 5.49, 3.82], [4.29, 4.5, 3.89], [-0.31, 1.55, 4.24], [0.32, 3.43, 5.99], [1.81, 0.51, 6.34], [2.44, 5.72, 6.42], [4.0, 2.81, 6.75], [4.55, 4.7, 8.48], [2.46, 0.77, 8.92], [2.08, 4.01, 9.32], [2.76, 5.88, 11.09], [0.6, 1.97, 11.45], [4.25, 3.0, 11.42], [0.32, 5.45, 11.72], [0.24, 3.95, 13.46], [4.44, 2.93, 14.01], [2.71, 5.84, 14.37], [2.14, 4.06, 16.25], [2.42, 0.75, 16.45], [0.02, 1.67, 16.55], [4.62, 4.65, 16.95], [3.96, 2.77, 18.63], [2.46, 5.73, 19.04], [1.82, 0.48, 19.08], [0.3, 3.43, 19.47], [-0.31, 1.53, 21.17], [4.28, 4.49, 21.53], [1.82, 5.48, 21.61], [2.14, 2.17, 21.91], [0.31, 8.41, 3.51], [-0.01, 11.72, 3.82], [2.45, 10.74, 3.89], [-2.14, 7.77, 4.25], [-1.52, 9.68, 5.96], [-0.0, 6.72, 6.34], [0.61, 11.97, 6.41], [2.13, 9.04, 6.78], [2.74, 10.97, 8.48], [-1.84, 8.0, 8.83], [0.61, 7.0, 8.93], [0.28, 10.3, 9.21], [0.96, 12.16, 11.06], [-1.18, 8.27, 11.37], [2.51, 9.27, 11.43], [-1.46, 11.48, 11.59], [-1.46, 11.43, 13.86], [2.49, 9.22, 14.02], [-1.12, 8.15, 14.02], [0.95, 12.12, 14.37], [0.34, 10.26, 16.2], [0.68, 6.9, 16.37], [-1.81, 7.87, 16.54], [2.78, 10.9, 16.93], [2.13, 9.0, 18.65], [0.62, 11.96, 19.03], [0.0, 6.73, 19.09], [-1.52, 9.63, 19.43], [-2.14, 7.76, 21.15], [2.45, 10.73, 21.52], [-0.02, 11.7, 21.61], [0.3, 8.41, 21.92], [6.41, 8.42, 3.51], [6.09, 11.71, 3.82], [8.56, 10.73, 3.9], [3.96, 7.77, 4.26], [4.57, 9.67, 5.96], [6.09, 6.74, 6.32], [6.73, 11.97, 6.4], [8.25, 9.01, 6.8], [8.86, 10.94, 8.51], [4.24, 7.96, 8.83], [6.71, 6.98, 8.9], [6.4, 10.33, 9.2], [7.03, 12.12, 11.04], [4.92, 8.22, 11.39], [8.58, 9.15, 11.41], [4.64, 11.44, 11.6], [4.65, 11.47, 13.88], [8.56, 9.18, 14.13], [4.93, 8.16, 14.05], [7.13, 12.05, 14.33], [6.43, 10.25, 16.2], [6.74, 6.94, 16.52], [4.28, 7.92, 16.6], [8.86, 10.95, 16.95], [8.25, 9.03, 18.69], [6.72, 11.96, 19.01], [6.11, 6.7, 19.1], [4.59, 9.65, 19.45], [3.97, 7.77, 21.18], [8.56, 10.73, 21.53], [6.09, 11.72, 21.61], [6.41, 8.41, 21.92], [-0.01, 1.85, 8.82]]}, "run_times": ["search for forms and paths on the learned potential PET-MAD (239 atoms): 13,889 s on 16 vCPUs (AMD EPYC 9755).", "r²SCAN relaxations of forms, paths and saddles in the DFT code, 17 runs (239 atoms): 14 to 85 s each on one H100.", "force constants on the learned potential PET-MAD, from which DFT's optimiser starts, 13 runs (239 atoms): 105 to 394 s each on 8 vCPUs (AMD EPYC 9755).", "search for forms and paths on the learned potential PET-MAD, 11 runs (95 to 239 atoms): 2 to 1,143 s each on 8 vCPUs (AMD EPYC, AMD EPYC 9755, Intel Xeon).", "r²SCAN single point, with a search for lower electronic states, in the DFT code, 9 runs (239 atoms): 59 to 81 s each on one H100.", "PBEsol stresses of the perfect crystal, for its lattice, in the DFT code (8 atoms): 54 s on 16 vCPUs (AMD EPYC).", "PBEsol single point, with a search for lower electronic states, in the DFT code, 3 runs (239 atoms): 31 to 35 s each on one H100.", "RPBE stresses of the perfect crystal, for its lattice, in the DFT code (8 atoms): 49 s on 16 vCPUs (AMD EPYC).", "RPBE single point, with a search for lower electronic states, in the DFT code, 3 runs (239 atoms): 32 to 40 s each on one H100.", "r²SCAN single point, with a search for lower electronic states, in the DFT code (240 atoms): 58 s on one H200.", "PBEsol single point, with a search for lower electronic states, in the DFT code (240 atoms): 27 s on one H200.", "RPBE single point, with a search for lower electronic states, in the DFT code (240 atoms): 39 s on one H200.", "r²SCAN relaxations of forms, paths and saddles in the DFT code, 20 runs (95 atoms): 109 to 560 s each on 8 vCPUs (AMD EPYC, AMD EPYC 9755, Intel Xeon, Intel Xeon 6975P-C).", "r²SCAN single point, with a search for lower electronic states, in the DFT code, 9 runs (95 to 96 atoms): 413 to 704 s each on 8 vCPUs (AMD EPYC, AMD EPYC 9755).", "PBEsol single point, with a search for lower electronic states, in the DFT code, 4 runs (95 to 96 atoms): 172 to 268 s each on 8 vCPUs (AMD EPYC, AMD EPYC 9755).", "RPBE single point, with a search for lower electronic states, in the DFT code, 4 runs (95 to 96 atoms): 156 to 270 s each on 8 vCPUs (AMD EPYC, AMD EPYC 9755, Intel Xeon 6975P-C)."]}